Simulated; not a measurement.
{"formula": "TiRu", "space_group": "Pm-3m", "property": "relaxed structure and ground state", "method": {"name": "r²SCAN", "program": "dft", "in_general": "The crystal is relaxed with density functional theory in a plane-wave PAW code, using r²SCAN, a meta-GGA functional, with spin. DFT starts from a learned potential's guess (PET-MAD or PET-OMat) where that lies near the starting structure, and from the starting structure too where the guess goes far. A few collinear magnetic orders are tried wherever a moment survives, and the relaxation keeps the starting symmetry unless such an order lowers it. All this is at 0 K, for perfectly ordered crystals, without zero-point energy, spin–orbit coupling, a Hubbard U or long-range dispersion forces."}, "values": {"volume_Å3_per_atom": 14.42, "density_g_per_cm3": 8.58, "formation_energy_eV_per_atom": -0.839, "cohesive_energy_eV_per_atom": 6.33, "band_gap_eV": 0.0, "magnetic_order": "none"}, "structure": {"cell": {"a": 3.066}, "sites": [["Ti", "1a", 0, 0, 0], ["Ru", "1b", 0.5, 0.5, 0.5]], "relaxed_in": "r²SCAN", "starting_structure": "a measured one from the Crystallography Open Database", "before_relaxation": {"space_group": "Pm-3m", "cell": {"a": 3.07}, "sites": [["Ti", "1a", 0, 0, 0], ["Ru", "1b", 0.5, 0.5, 0.5]]}}, "measured": ["Measured at an unlisted temperature: a = 3.070 Å (Russian Metallurgy, page 155, 1973; COD 1537946). The relaxed volume is 0.4% smaller."], "notes_on_the_results": {"notes": ["Relaxed TiRu: space group Pm-3m, 2 atoms in the primitive cell, 14.42 Å³ per atom, 8.58 g/cm³", "Neighbours: Ti has 8 Ru at 2.66 Å and 6 Ti at 3.07 Å. Ru has 8 Ti at 2.66 Å and 6 Ru at 3.07 Å.", "Formation energy: −0.839 eV per atom, from ω-Ti (space group P6/mmm, lower in r²SCAN than its usual form) and hcp Ru (space group P6_3/mmc).", "Cohesive energy: 6.33 eV per atom, from free atoms. The elements' own are Ti 4.68, Ru 6.30. The calculated values leave out spin–orbit coupling.", "Magnetism: no moments. No lower state came from starting with parallel spins.", "Band gap (r²SCAN): none, so it is a metal. Its electrons could fill whole bands, but these overlap the next by at least 1.81 eV. The density of states at the Fermi level, averaged over about 0.1 eV, is 0.23 per eV per atom."]}, "run_times": {"this_calculation": ["r²SCAN single point, 4 runs (2 atoms): from 3 s (500 k-points, spin-polarised) to 6 s (2,048 k-points, spin-polarised, light settings) on 4 vCPUs (AMD EPYC), summing to 19 s.", "r²SCAN relaxation, 2 runs (2 atoms, 4 steps): 6 s (3,456 k-points) and 8 s (6,750 k-points) on 4 vCPUs (AMD EPYC).", "r²SCAN single point with band energies (2 atoms, 1,458 k-points, bands at 248 k-points): 5 s on 4 vCPUs (AMD EPYC).", "Together these used 2.5 vCPU-minutes."]}}